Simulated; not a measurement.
{"material": "Zn on BeTe(001)", "family": "semiconductors under one contact", "design": {"semiconductor": "BeTe", "face": "(001)", "contact": "Zn"}, "name": "Zn on BeTe(001)", "semiconductor": "BeTe", "semiconductor_face": "(001)", "contact": "Zn", "contact_structure": "hcp", "contact_space_group": "P6_3/mmc", "spin": "none, so any magnetic order is left out", "terminating_element": null, "segregated_element": null, "method": "Periodic cells of alternating semiconductor and contact, each with two interfaces and its own orientation of the contact, which takes the strain. The learned potential PET-MAD chose each cell's endings and arrangement. Our DFT code then relaxed all but the semiconductor's middle in r²SCAN (PAW, 480 eV). A barrier joins r²SCAN's Fermi level to the bulk's HSE06 band edges through the electrostatic potential in that middle, with spin–orbit coupling in the valence edge. It and the interface energy are means of the cell's two interfaces. The interface energy is against the bulk semiconductor and the strained contact, whose strain energy is r²SCAN's, at the chemical potentials given, which are in the middle of any range that is left free, and against the pure element for any added atoms. What any stress in that crystal adds to their difference is taken out. The comparison with measurements doesn't test that strain energy. The interface energy with no reservoir has each cell at the potentials that favour it least, of those that the two crystals allow. A relaxation has settled once its forces are under 0.12 eV/Å and the next step promises under 0.03 eV, or once they are under 0.35 eV/Å and two steps have gained under 0.03 eV.", "check_against_measurements": {"summary": "The calculated electron barriers were compared with 84 published values, for cleanly laid metals and a few silicides on 16 semiconductors, and their difference between two semiconductors under one contact was 0.42 eV off (root mean square), or 0.38 eV without two partly finished cases. Diamond, SiC, GaN and ZnO were then set aside, as their barriers had been 0.6 to 1.2 eV off in separate checks of changing the contact, and on the other eleven it was 0.30 eV off, against 0.58 eV for predicting none, with barriers that were 0.16 eV too low on average, and nearly 0.4 eV on ZnS, ZnTe and CdTe. The difference between two contacts on one III–V crystal was worse than predicting none, and so was that between two nitrides or other such compounds on Si or Ge. On Ge, counting a later comparison, six of the seven contacts that were calculated under 0.35 eV measure 0.49 to 0.60. The ordered alloys, InAs, GaSb, AlSb, AlP, BP, BAs, BeTe, CdSe, the polar faces of CdS, compound contacts on any of these but Si and Ge, hole barriers, interface energies and the effect of changing the face are unchecked.", "properties": {"electron barrier": {"bar": "missed, with an error in a change of 0.42 eV, against a bar of 0.40 and 1.50 for predicting no change, once two partly finished cases are counted", "least_change_taken_as_resolved": "0.45 eV"}}, "failed": {"a barrier's change between two contacts on one III–V crystal": "an error in a change of 0.22 eV, against a bar of 0.40 and 0.17 for predicting no change", "a barrier's change between two nitrides or other such compounds on Si or Ge": "an error in a change of 0.36 eV, against a bar of 0.40 and 0.26 for predicting no change"}}, "notes": ["every interface is clean and at 0 K; the search lets the outer 3 to 4 Å of each crystal mix, which for a reactive metal can take up most or all of the contact, as that may be only 11 Å thick", "the search is short and can miss the lowest arrangement, and the barriers have no image lowering or band bending", "the k-mesh is shifted to leave out the zone's centre, so states at a band's very edge aren't sampled; a negative barrier means that the Fermi level lies in the band, and its size is rough", "VASP supplied the band edges' small steps from the k-mesh to the true extrema, and the spin–orbit shift"], "caution": "Some of these results are doubtful; see the notes after them.", "electron_barrier_eV": 1.6, "hole_barrier_eV": 0.81, "hse06_band_gap_eV": 2.41, "interface_energy_J_per_m2": 0.31, "interface_energy_with_no_reservoir_J_per_m2": 0.56, "values_are": "means over the cells", "cells_without_a_result": 0, "barrier_standard_error_eV": 0.09, "barrier_standard_error_is": "from these cells' scatter", "chemical_potentials_against_the_elements_eV": {"Be": -0.47, "Te": -0.47, "Zn": 0.0}, "cells": [{"contact_face": "(10-10)", "contact_strains_percent": [5.8, -3.7], "area_angstrom2": 64.1, "formula": "Be32Te36Zn58", "electron_barrier_eV": 1.63, "hole_barrier_eV": 0.78, "interface_energy_J_per_m2": 0.33, "k_mesh": [6, 2, 1], "largest_force_eV_per_angstrom": 0.073, "relaxation_settled": true, "thickest_mixed_layer_angstrom": 0.0, "contact_atoms": 58, "contact_atoms_over_3.6_angstrom_from_the_semiconductors": 50, "structure_from_the_learned_potential": {"lattice_angstrom": [[4.002, 4.002, 0.0], [-8.005, 8.005, 0.0], [-0.862, 0.28, 39.013]], "species": ["Zn", "Zn", "Zn", "Zn", "Zn", "Zn", "Zn", "Zn", "Zn", "Zn", "Zn", "Zn", "Zn", "Zn", "Te", "Te", "Te", "Te", "Be", "Be", "Be", "Be", "Te", "Te", "Te", "Te", "Be", "Be", "Be", "Be", "Te", "Te", "Te", "Te", "Be", "Be", "Be", "Be", "Te", "Te", "Te", "Te", "Be", "Be", "Be", "Be", "Te", "Te", "Te", "Te", "Be", "Be", "Be", "Be", "Te", "Te", "Te", "Te", "Be", "Be", "Be", "Be", "Te", "Te", "Te", "Te", "Be", "Be", "Be", "Be", "Te", "Te", "Te", "Te", "Be", "Be", "Be", "Be", "Te", "Te", "Te", "Te", "Zn", "Zn", "Zn", "Zn", "Zn", "Zn", "Zn", "Zn", "Zn", "Zn", "Zn", "Zn", "Zn", "Zn", "Zn", "Zn", "Zn", "Zn", "Zn", "Zn", "Zn", "Zn", "Zn", "Zn", "Zn", "Zn", "Zn", "Zn", "Zn", "Zn", "Zn", "Zn", "Zn", "Zn", "Zn", "Zn", "Zn", "Zn", "Zn", "Zn", "Zn", "Zn", "Zn", "Zn"], "cartesian_positions_angstrom": [[-0.435, 4.599, -15.26], [-4.025, 10.174, -15.007], [-5.473, 5.56, -14.928], [2.114, 4.004, -14.951], [-2.887, 5.158, -15.039], [-3.452, 7.601, -15.204], [0.097, 1.985, -14.967], [-1.014, 7.048, -15.09], [-6.035, 8.148, -14.931], [-2.445, 2.622, -14.97], [-7.957, 8.021, -13.163], [0.247, 3.911, -12.997], [-3.921, 4.01, -13.008], [-4.345, 8.093, -12.951], [0.023, 1.95, -11.304], [0.013, 5.977, -11.349], [-4.012, 10.073, -11.304], [-4.005, 6.027, -11.33], [2.0, 6.009, -9.912], [2.011, 2.008, -9.88], [-1.997, 9.992, -9.904], [-1.993, 6.01, -9.92], [-2.0, 4.008, -8.511], [-5.995, 7.997, -8.491], [1.998, 4.015, -8.489], [-1.995, 7.996, -8.501], [-8.002, 8.008, -7.07], [-0.004, 4.008, -7.073], [-3.998, 4.004, -7.077], [-3.997, 8.001, -7.07], [-0.0, 2.006, -5.663], [-0.001, 6.005, -5.664], [-4.0, 6.0, -5.662], [-4.0, 10.004, -5.663], [-6.004, 6.004, -4.245], [2.001, 2.001, -4.245], [2.001, 6.004, -4.245], [-2.001, 6.004, -4.245], [-6.004, 8.005, -2.83], [2.001, 4.002, -2.83], [-2.001, 4.002, -2.83], [-2.001, 8.005, -2.83], [0.0, 8.005, -1.415], [-4.002, 8.005, -1.415], [0.0, 0.0, -1.415], [0.0, 4.002, -1.415], [-4.002, 6.004, 0.0], [-4.002, 10.006, 0.0], [0.0, 2.001, 0.0], [0.0, 6.004, 0.0], [2.001, 6.004, 1.415], [-2.001, 6.004, 1.415], [-2.001, 10.006, 1.415], [2.001, 2.001, 1.415], [-2.001, 4.002, 2.83], [-2.001, 8.005, 2.83], [-6.004, 8.005, 2.83], [2.001, 4.002, 2.83], [0.0, 0.0, 4.245], [0.0, 4.002, 4.245], [-4.002, 4.002, 4.245], [-4.002, 8.005, 4.245], [0.004, 2.001, 5.664], [-0.004, 6.0, 5.663], [-4.01, 6.001, 5.66], [-4.0, 10.007, 5.66], [-2.012, 6.007, 7.069], [-2.007, 9.997, 7.08], [2.008, 2.016, 7.076], [2.001, 5.99, 7.073], [-2.015, 3.997, 8.471], [-5.994, 8.011, 8.48], [-2.03, 7.994, 8.51], [2.022, 4.001, 8.52], [-4.003, 3.992, 9.885], [-4.05, 8.007, 9.941], [-0.032, 3.99, 9.876], [-7.942, 8.006, 9.93], [-4.076, 5.96, 11.319], [-0.02, 5.987, 11.28], [-3.94, 10.011, 11.356], [0.044, 2.03, 11.328], [-2.053, 6.089, 12.951], [2.079, 2.686, 12.944], [2.005, 5.768, 12.952], [-1.976, 9.622, 13.2], [3.72, 3.868, 14.898], [1.139, 4.276, 14.842], [-3.886, 5.512, 14.969], [-1.332, 4.898, 15.085], [-5.732, 7.307, 15.083], [-1.846, 7.596, 14.955], [0.715, 6.933, 14.985], [-3.831, 9.278, 15.014], [-0.786, 2.41, 15.118], [1.627, 1.738, 15.198], [-2.314, 5.875, 17.298], [0.315, 5.268, 17.189], [-4.854, 6.371, 17.34], [-3.338, 10.886, 17.254], [2.147, 3.441, 17.243], [-2.834, 8.404, 17.274], [-0.325, 7.847, 17.21], [-5.336, 8.867, 17.323], [0.111, 1.443, 17.382], [-1.755, 3.288, 17.342], [-3.821, 5.369, 19.476], [-1.303, 4.88, 19.487], [-6.392, 5.966, 19.558], [3.763, 3.799, 19.476], [1.208, 4.36, 19.444], [-4.379, 7.95, 19.501], [-1.83, 7.394, 19.46], [1.752, 1.816, 19.533], [-0.824, 2.352, 19.586], [0.672, 6.854, 19.503], [-4.767, 6.291, 21.692], [-2.904, 4.449, 21.689], [-3.29, 10.88, 21.814], [2.227, 3.38, 21.691], [-0.275, 3.879, 21.661], [-5.318, 8.884, 21.717], [-2.761, 8.336, 21.651], [0.209, 1.343, 21.781], [-2.326, 1.873, 21.8], [-0.879, 6.519, 21.687]]}, "structure_relaxed_in_r2scan": {"lattice_angstrom": [[4.002, 4.002, 0.0], [-8.005, 8.005, 0.0], [-0.843, 0.305, 38.835]], "species": ["Zn", "Zn", "Zn", "Zn", "Zn", "Zn", "Zn", "Zn", "Zn", "Zn", "Zn", "Zn", "Zn", "Zn", "Te", "Te", "Te", "Te", "Be", "Be", "Be", "Be", "Te", "Te", "Te", "Te", "Be", "Be", "Be", "Be", "Te", "Te", "Te", "Te", "Be", "Be", "Be", "Be", "Te", "Te", "Te", "Te", "Be", "Be", "Be", "Be", "Te", "Te", "Te", "Te", "Be", "Be", "Be", "Be", "Te", "Te", "Te", "Te", "Be", "Be", "Be", "Be", "Te", "Te", "Te", "Te", "Be", "Be", "Be", "Be", "Te", "Te", "Te", "Te", "Be", "Be", "Be", "Be", "Te", "Te", "Te", "Te", "Zn", "Zn", "Zn", "Zn", "Zn", "Zn", "Zn", "Zn", "Zn", "Zn", "Zn", "Zn", "Zn", "Zn", "Zn", "Zn", "Zn", "Zn", "Zn", "Zn", "Zn", "Zn", "Zn", "Zn", "Zn", "Zn", "Zn", "Zn", "Zn", "Zn", "Zn", "Zn", "Zn", "Zn", "Zn", "Zn", "Zn", "Zn", "Zn", "Zn", "Zn", "Zn", "Zn", "Zn"], "cartesian_positions_angstrom": [[-0.493, 4.564, -15.2], [-4.03, 10.142, -15.028], [-5.481, 5.536, -14.948], [2.125, 4.018, -14.947], [-2.912, 5.143, -15.025], [-3.459, 7.585, -15.148], [0.106, 1.976, -15.011], [-1.044, 7.012, -15.012], [-6.046, 8.108, -14.932], [-2.459, 2.617, -15.031], [-7.959, 8.028, -13.191], [0.38, 3.932, -12.981], [-3.936, 4.025, -13.016], [-4.399, 8.102, -12.938], [0.026, 1.962, -11.311], [0.028, 5.997, -11.345], [-4.007, 10.081, -11.305], [-4.0, 6.031, -11.326], [2.012, 6.024, -9.912], [2.012, 2.015, -9.893], [-1.993, 9.996, -9.908], [-1.986, 6.011, -9.921], [-1.996, 4.015, -8.5], [-5.99, 8.005, -8.491], [2.0, 4.02, -8.487], [-1.993, 8.002, -8.497], [-7.999, 8.009, -7.078], [0.002, 4.012, -7.074], [-3.996, 4.005, -7.079], [-3.995, 8.002, -7.074], [0.001, 2.006, -5.662], [0.0, 6.009, -5.659], [-4.0, 6.003, -5.66], [-4.0, 10.007, -5.663], [-6.004, 6.004, -4.245], [2.001, 2.001, -4.245], [2.001, 6.004, -4.245], [-2.001, 6.004, -4.245], [-6.004, 8.005, -2.83], [2.001, 4.002, -2.83], [-2.001, 4.002, -2.83], [-2.001, 8.005, -2.83], [0.0, 8.005, -1.415], [-4.002, 8.005, -1.415], [0.0, 0.0, -1.415], [0.0, 4.002, -1.415], [-4.002, 6.004, 0.0], [-4.002, 10.006, 0.0], [0.0, 2.001, 0.0], [0.0, 6.004, 0.0], [2.001, 6.004, 1.415], [-2.001, 6.004, 1.415], [-2.001, 10.006, 1.415], [2.001, 2.001, 1.415], [-2.001, 4.002, 2.83], [-2.001, 8.005, 2.83], [-6.004, 8.005, 2.83], [2.001, 4.002, 2.83], [0.0, 0.0, 4.245], [0.0, 4.002, 4.245], [-4.002, 4.002, 4.245], [-4.002, 8.005, 4.245], [0.003, 2.003, 5.666], [-0.002, 6.002, 5.668], [-4.008, 6.002, 5.666], [-4.0, 10.008, 5.664], [-2.009, 6.01, 7.086], [-2.006, 10.001, 7.094], [2.008, 2.015, 7.087], [2.004, 5.992, 7.087], [-2.008, 4.0, 8.485], [-5.996, 8.016, 8.495], [-2.022, 8.002, 8.53], [2.021, 4.002, 8.532], [-3.991, 3.998, 9.913], [-4.048, 8.016, 9.964], [-0.028, 3.993, 9.906], [-7.943, 8.019, 9.952], [-4.068, 5.972, 11.352], [-0.014, 5.991, 11.316], [-3.938, 10.026, 11.386], [0.039, 2.037, 11.361], [-2.055, 6.146, 12.988], [2.089, 2.693, 12.983], [2.001, 5.699, 12.988], [-1.979, 9.578, 13.237], [3.72, 3.872, 14.989], [1.152, 4.274, 14.899], [-3.882, 5.506, 15.05], [-1.316, 4.89, 15.108], [-5.736, 7.303, 15.093], [-1.822, 7.609, 15.004], [0.73, 6.911, 15.068], [-3.855, 9.292, 15.076], [-0.771, 2.429, 15.111], [1.631, 1.722, 15.216], [-2.315, 5.905, 17.268], [0.312, 5.262, 17.214], [-4.866, 6.384, 17.332], [-3.341, 10.873, 17.234], [2.151, 3.447, 17.258], [-2.838, 8.415, 17.298], [-0.339, 7.853, 17.223], [-5.322, 8.878, 17.317], [0.114, 1.425, 17.342], [-1.748, 3.307, 17.335], [-3.819, 5.363, 19.397], [-1.293, 4.889, 19.438], [-6.401, 5.973, 19.503], [3.781, 3.786, 19.445], [1.204, 4.358, 19.442], [-4.385, 7.944, 19.455], [-1.83, 7.387, 19.418], [1.749, 1.808, 19.479], [-0.832, 2.358, 19.517], [0.664, 6.852, 19.452], [-4.765, 6.289, 21.595], [-2.911, 4.434, 21.572], [-3.294, 10.883, 21.719], [2.22, 3.359, 21.606], [-0.268, 3.86, 21.591], [-5.323, 8.874, 21.633], [-2.754, 8.33, 21.575], [0.209, 1.33, 21.614], [-2.324, 1.855, 21.663], [-0.902, 6.491, 21.612]]}}, {"contact_face": "(0001)", "contact_strains_percent": [0.2, -5.7], "area_angstrom2": 96.1, "formula": "Be48Te54Zn105", "electron_barrier_eV": 1.81, "hole_barrier_eV": 0.6, "interface_energy_J_per_m2": 0.26, "rough_electron_barriers_at_the_semiconductors_upper_and_lower_faces_from_the_field_in_its_middle_eV": [1.95, 1.66], "k_mesh": [4, 4, 1], "largest_force_eV_per_angstrom": 0.043, "relaxation_settled": true, "thickest_mixed_layer_angstrom": 0.0, "contact_atoms": 105, "contact_atoms_over_3.6_angstrom_from_the_semiconductors": 85, "structure_from_the_learned_potential": {"lattice_angstrom": [[4.002, 8.005, 0.0], [-8.005, 8.005, 0.0], [0.557, -3.558, 41.807]], "species": ["Zn", "Zn", "Zn", "Zn", "Zn", "Zn", "Zn", "Zn", "Zn", "Zn", "Zn", "Zn", "Zn", "Zn", "Zn", "Zn", "Zn", "Zn", "Zn", "Zn", "Zn", "Zn", "Zn", "Zn", "Zn", "Zn", "Zn", "Zn", "Zn", "Zn", "Zn", "Zn", "Zn", "Zn", "Zn", "Te", "Te", "Te", "Te", "Te", "Te", "Be", "Be", "Be", "Be", "Be", "Be", "Te", "Te", "Te", "Te", "Te", "Te", "Be", "Be", "Be", "Be", "Be", "Be", "Te", "Te", "Te", "Te", "Te", "Te", "Be", "Be", "Be", "Be", "Be", "Be", "Te", "Te", "Te", "Te", "Te", "Te", "Be", "Be", "Be", "Be", "Be", "Be", "Te", "Te", "Te", "Te", "Te", "Te", "Be", "Be", "Be", "Be", "Be", "Be", "Te", "Te", "Te", "Te", "Te", "Te", "Be", "Be", "Be", "Be", "Be", "Be", "Te", "Te", "Te", "Te", "Te", "Te", "Be", "Be", "Be", "Be", "Be", "Be", "Te", "Te", "Te", "Te", "Te", "Te", "Be", "Be", "Be", "Be", "Be", "Be", "Te", "Te", "Te", "Te", "Te", "Te", "Zn", "Zn", "Zn", "Zn", "Zn", "Zn", "Zn", "Zn", "Zn", "Zn", "Zn", "Zn", "Zn", "Zn", "Zn", "Zn", "Zn", "Zn", "Zn", "Zn", "Zn", "Zn", "Zn", "Zn", "Zn", "Zn", "Zn", "Zn", "Zn", "Zn", "Zn", "Zn", "Zn", "Zn", "Zn", "Zn", "Zn", "Zn", "Zn", "Zn", "Zn", "Zn", "Zn", "Zn", "Zn", "Zn", "Zn", "Zn", "Zn", "Zn", "Zn", "Zn", "Zn", "Zn", "Zn", "Zn", "Zn", "Zn", "Zn", "Zn", "Zn", "Zn", "Zn", "Zn", "Zn", "Zn", "Zn", "Zn", "Zn", "Zn"], "cartesian_positions_angstrom": [[0.88, 5.043, -16.792], [-2.013, 12.135, -17.191], [-5.359, 8.408, -17.568], [4.06, 8.781, -16.491], [-1.798, 5.485, -16.732], [1.55, 9.342, -16.762], [-4.579, 12.554, -16.939], [-2.674, 7.89, -17.469], [0.571, 11.685, -17.435], [-1.053, 9.792, -16.727], [2.551, 6.978, -17.497], [-0.715, 3.144, -17.312], [-0.115, 7.406, -16.964], [-6.269, 10.646, -16.326], [-3.663, 10.122, -16.623], [-2.919, 14.489, -16.847], [-4.362, 6.064, -16.791], [0.337, 9.831, -14.453], [1.596, 7.376, -14.862], [-1.912, 8.312, -14.685], [-1.945, 3.694, -14.657], [2.146, 4.782, -14.498], [-2.146, 10.982, -14.618], [-4.783, 10.397, -14.217], [3.12, 9.36, -14.062], [-5.731, 5.671, -14.569], [-6.188, 8.347, -14.655], [-4.088, 14.708, -14.157], [-3.094, 6.054, -14.495], [-0.426, 5.805, -14.498], [0.235, 3.785, -13.116], [-0.218, 12.043, -13.172], [-4.063, 8.068, -13.18], [-3.652, 12.282, -13.036], [-0.007, 7.888, -12.865], [-3.985, 10.052, -11.327], [-3.97, 14.173, -11.29], [-0.006, 1.836, -11.396], [-4.003, 6.038, -11.341], [-0.013, 10.042, -11.295], [0.011, 5.865, -11.247], [-6.007, 9.988, -9.952], [-6.003, 6.03, -9.909], [-1.962, 2.021, -9.945], [2.049, 5.987, -9.903], [-2.006, 10.01, -9.892], [-2.014, 5.99, -9.898], [2.003, 8.013, -8.51], [-5.987, 8.019, -8.485], [-2.0, 12.017, -8.498], [-6.008, 11.984, -8.508], [-2.002, 8.003, -8.498], [-2.006, 3.992, -8.491], [4.002, 8.009, -7.079], [0.006, 8.009, -7.081], [-3.996, 8.012, -7.066], [-0.006, 12.002, -7.072], [0.001, 3.999, -7.076], [-4.006, 12.001, -7.083], [0.0, 1.999, -5.659], [0.002, 6.004, -5.667], [-0.001, 10.003, -5.66], [-4.001, 6.002, -5.662], [-3.998, 10.009, -5.658], [-4.004, 14.004, -5.667], [-2.001, 14.008, -4.245], [-6.004, 10.006, -4.245], [2.001, 6.004, -4.245], [-2.001, 2.001, -4.245], [-2.001, 6.004, -4.245], [-2.001, 10.006, -4.245], [-6.004, 8.005, -2.83], [-6.004, 12.007, -2.83], [2.001, 8.005, -2.83], [-2.001, 4.002, -2.83], [-2.001, 8.005, -2.83], [-2.001, 12.007, -2.83], [-4.002, 4.002, -1.415], [-4.002, 8.005, -1.415], [-4.002, 12.007, -1.415], [0.0, 0.0, -1.415], [0.0, 4.002, -1.415], [0.0, 8.005, -1.415], [-4.002, 6.004, 0.0], [-4.002, 10.006, 0.0], [-4.002, 14.008, 0.0], [0.0, 2.001, 0.0], [0.0, 6.004, 0.0], [0.0, 10.006, 0.0], [-2.001, 2.001, 1.415], [-2.001, 6.004, 1.415], [-2.001, 10.006, 1.415], [-6.004, 6.004, 1.415], [-6.004, 10.006, 1.415], [2.001, 6.004, 1.415], [-2.001, 4.002, 2.83], [-2.001, 8.005, 2.83], [-2.001, 12.007, 2.83], [-6.004, 8.005, 2.83], [-6.004, 12.007, 2.83], [2.001, 8.005, 2.83], [0.0, 0.0, 4.245], [0.0, 4.002, 4.245], [0.0, 8.005, 4.245], [-4.002, 4.002, 4.245], [-4.002, 8.005, 4.245], [-4.002, 12.007, 4.245], [-0.003, 2.003, 5.649], [0.006, 6.008, 5.648], [0.002, 10.005, 5.67], [-4.0, 6.003, 5.664], [-4.008, 10.002, 5.668], [-4.009, 14.002, 5.644], [-2.02, 13.996, 7.064], [-1.985, 6.021, 7.069], [2.003, 5.994, 7.066], [-2.005, 9.997, 7.091], [-6.023, 10.001, 7.082], [-1.987, 2.01, 7.086], [-2.016, 12.008, 8.488], [-6.055, 7.984, 8.482], [1.978, 4.004, 8.496], [-1.953, 4.035, 8.486], [2.034, 7.986, 8.48], [-2.009, 7.992, 8.516], [-3.975, 4.072, 9.848], [-4.068, 7.988, 9.887], [0.044, 7.983, 9.883], [-4.028, 12.001, 9.92], [0.011, 4.03, 9.993], [3.989, 7.976, 10.001], [0.212, 10.058, 11.154], [-4.23, 9.969, 11.258], [-4.151, 5.996, 11.332], [-4.052, 13.944, 11.37], [0.083, 6.06, 11.382], [0.019, 1.99, 11.376], [-1.995, 9.857, 12.449], [-2.047, 6.514, 12.851], [-1.299, 2.115, 13.722], [1.938, 5.961, 13.469], [-6.556, 9.721, 13.733], [-3.334, 13.526, 13.904], [-4.705, 5.034, 13.925], [0.13, 10.595, 13.885], [-4.048, 9.263, 14.299], [-1.444, 8.597, 14.512], [-5.763, 7.405, 14.618], [-2.176, 4.39, 14.603], [0.426, 3.988, 14.574], [-5.047, 11.677, 14.578], [3.685, 7.861, 14.652], [1.166, 8.266, 14.604], [-2.4, 11.201, 14.757], [-0.436, 6.31, 15.126], [-3.243, 6.854, 15.137], [0.232, 1.908, 16.302], [-2.022, 13.284, 16.395], [-4.889, 13.803, 16.196], [1.422, 10.404, 16.406], [-2.821, 9.013, 16.8], [-3.419, 4.769, 16.894], [-5.4, 9.515, 17.627], [0.859, 6.189, 17.688], [-0.852, 4.25, 17.025], [-0.193, 8.469, 16.875], [-1.11, 10.916, 17.318], [-7.052, 7.563, 17.157], [-1.851, 6.663, 17.724], [1.713, 3.844, 17.045], [-3.746, 11.456, 17.075], [2.438, 8.164, 17.148], [-4.488, 7.142, 17.4], [-3.108, 6.955, 20.25], [-4.036, 9.31, 20.021], [-5.009, 11.59, 19.403], [-6.754, 9.772, 20.235], [0.463, 4.12, 19.388], [-0.487, 6.428, 20.25], [-1.471, 8.822, 19.25], [-2.386, 11.243, 19.66], [-3.432, 13.534, 18.84], [2.23, 5.926, 20.225], [1.152, 8.272, 19.441], [0.273, 10.649, 20.007], [-0.674, 13.058, 19.18], [-5.736, 7.396, 19.674], [3.719, 7.864, 19.53], [-1.18, 2.186, 18.993], [-2.107, 4.563, 19.395], [-3.425, 4.73, 21.747], [-4.502, 7.021, 22.78], [-5.32, 9.472, 22.556], [-6.979, 7.611, 21.986], [0.097, 1.963, 22.73], [-0.818, 4.237, 21.822], [-1.782, 6.565, 22.688], [-2.762, 8.92, 22.292], [-3.667, 11.329, 21.892], [1.765, 3.858, 21.877], [0.814, 6.118, 22.677], [-0.158, 8.544, 21.814], [-1.119, 10.889, 22.49], [-2.037, 13.259, 21.592], [-4.461, 13.643, 22.725], [2.48, 8.023, 21.925], [1.53, 10.363, 22.55]]}, "structure_relaxed_in_r2scan": {"lattice_angstrom": [[4.002, 8.005, 0.0], [-8.005, 8.005, 0.0], [0.474, -3.632, 41.866]], "species": ["Zn", "Zn", "Zn", "Zn", "Zn", "Zn", "Zn", "Zn", "Zn", "Zn", "Zn", "Zn", "Zn", "Zn", "Zn", "Zn", "Zn", "Zn", "Zn", "Zn", "Zn", "Zn", "Zn", "Zn", "Zn", "Zn", "Zn", "Zn", "Zn", "Zn", "Zn", "Zn", "Zn", "Zn", "Zn", "Te", "Te", "Te", "Te", "Te", "Te", "Be", "Be", "Be", "Be", "Be", "Be", "Te", "Te", "Te", "Te", "Te", "Te", "Be", "Be", "Be", "Be", "Be", "Be", "Te", "Te", "Te", "Te", "Te", "Te", "Be", "Be", "Be", "Be", "Be", "Be", "Te", "Te", "Te", "Te", "Te", "Te", "Be", "Be", "Be", "Be", "Be", "Be", "Te", "Te", "Te", "Te", "Te", "Te", "Be", "Be", "Be", "Be", "Be", "Be", "Te", "Te", "Te", "Te", "Te", "Te", "Be", "Be", "Be", "Be", "Be", "Be", "Te", "Te", "Te", "Te", "Te", "Te", "Be", "Be", "Be", "Be", "Be", "Be", "Te", "Te", "Te", "Te", "Te", "Te", "Be", "Be", "Be", "Be", "Be", "Be", "Te", "Te", "Te", "Te", "Te", "Te", "Zn", "Zn", "Zn", "Zn", "Zn", "Zn", "Zn", "Zn", "Zn", "Zn", "Zn", "Zn", "Zn", "Zn", "Zn", "Zn", "Zn", "Zn", "Zn", "Zn", "Zn", "Zn", "Zn", "Zn", "Zn", "Zn", "Zn", "Zn", "Zn", "Zn", "Zn", "Zn", "Zn", "Zn", "Zn", "Zn", "Zn", "Zn", "Zn", "Zn", "Zn", "Zn", "Zn", "Zn", "Zn", "Zn", "Zn", "Zn", "Zn", "Zn", "Zn", "Zn", "Zn", "Zn", "Zn", "Zn", "Zn", "Zn", "Zn", "Zn", "Zn", "Zn", "Zn", "Zn", "Zn", "Zn", "Zn", "Zn", "Zn", "Zn"], "cartesian_positions_angstrom": [[0.931, 5.224, -16.756], [-1.962, 12.192, -17.105], [-5.306, 8.489, -17.561], [4.167, 8.92, -16.568], [-1.742, 5.609, -16.759], [1.639, 9.46, -16.595], [-4.526, 12.661, -16.875], [-2.659, 7.986, -17.443], [0.622, 11.765, -17.457], [-1.003, 9.865, -16.657], [2.618, 7.104, -17.482], [-0.658, 3.273, -17.322], [-0.041, 7.556, -17.29], [-6.205, 10.775, -16.386], [-3.62, 10.208, -16.598], [-2.876, 14.59, -16.823], [-4.321, 6.14, -16.808], [0.297, 9.81, -14.403], [1.525, 7.314, -14.859], [-1.982, 8.362, -14.641], [-1.956, 3.65, -14.668], [2.119, 4.696, -14.452], [-2.162, 11.039, -14.582], [-4.729, 10.297, -14.273], [3.161, 9.261, -14.132], [-5.711, 5.683, -14.581], [-6.29, 8.34, -14.546], [-4.13, 14.616, -14.171], [-3.095, 6.05, -14.522], [-0.439, 5.735, -14.5], [0.146, 3.78, -13.055], [-0.181, 12.032, -13.153], [-4.121, 8.014, -13.141], [-3.774, 12.167, -12.931], [-0.064, 7.849, -12.872], [-3.996, 9.984, -11.275], [-3.98, 14.144, -11.29], [-0.02, 1.796, -11.415], [-4.022, 5.994, -11.324], [-0.017, 10.002, -11.296], [-0.018, 5.866, -11.235], [-6.018, 9.955, -9.935], [-6.024, 5.995, -9.894], [-1.969, 1.988, -9.944], [2.038, 5.968, -9.898], [-2.011, 9.974, -9.874], [-2.029, 5.968, -9.879], [1.999, 7.992, -8.504], [-6.003, 7.989, -8.479], [-2.007, 11.99, -8.49], [-6.018, 11.964, -8.507], [-2.007, 7.976, -8.478], [-2.014, 3.966, -8.489], [3.996, 7.994, -7.075], [0.006, 7.991, -7.074], [-4.006, 7.998, -7.062], [-0.009, 11.986, -7.07], [-0.002, 3.988, -7.078], [-4.014, 11.988, -7.081], [-0.002, 1.992, -5.662], [0.001, 5.993, -5.665], [-0.003, 9.992, -5.659], [-4.004, 5.991, -5.662], [-4.003, 9.999, -5.658], [-4.008, 13.996, -5.667], [-2.001, 14.008, -4.245], [-6.004, 10.006, -4.245], [2.001, 6.004, -4.245], [-2.001, 2.001, -4.245], [-2.001, 6.004, -4.245], [-2.001, 10.006, -4.245], [-6.004, 8.005, -2.83], [-6.004, 12.007, -2.83], [2.001, 8.005, -2.83], [-2.001, 4.002, -2.83], [-2.001, 8.005, -2.83], [-2.001, 12.007, -2.83], [-4.002, 4.002, -1.415], [-4.002, 8.005, -1.415], [-4.002, 12.007, -1.415], [0.0, 0.0, -1.415], [0.0, 4.002, -1.415], [0.0, 8.005, -1.415], [-4.002, 6.004, 0.0], [-4.002, 10.006, 0.0], [-4.002, 14.008, 0.0], [0.0, 2.001, 0.0], [0.0, 6.004, 0.0], [0.0, 10.006, 0.0], [-2.001, 2.001, 1.415], [-2.001, 6.004, 1.415], [-2.001, 10.006, 1.415], [-6.004, 6.004, 1.415], [-6.004, 10.006, 1.415], [2.001, 6.004, 1.415], [-2.001, 4.002, 2.83], [-2.001, 8.005, 2.83], [-2.001, 12.007, 2.83], [-6.004, 8.005, 2.83], [-6.004, 12.007, 2.83], [2.001, 8.005, 2.83], [0.0, 0.0, 4.245], [0.0, 4.002, 4.245], [0.0, 8.005, 4.245], [-4.002, 4.002, 4.245], [-4.002, 8.005, 4.245], [-4.002, 12.007, 4.245], [0.003, 2.003, 5.647], [0.014, 6.009, 5.646], [0.006, 10.007, 5.668], [-3.996, 6.004, 5.661], [-4.0, 10.003, 5.666], [-4.004, 14.002, 5.642], [-2.013, 14.0, 7.056], [-1.975, 6.015, 7.061], [2.011, 5.997, 7.062], [-1.995, 10.001, 7.088], [-6.013, 10.003, 7.072], [-1.981, 2.01, 7.076], [-1.998, 12.02, 8.479], [-6.045, 7.989, 8.467], [1.991, 4.002, 8.483], [-1.945, 4.028, 8.479], [2.05, 7.997, 8.467], [-1.991, 7.987, 8.502], [-3.962, 4.074, 9.84], [-4.053, 8.0, 9.855], [0.068, 7.976, 9.864], [-4.007, 12.007, 9.892], [0.026, 4.008, 9.974], [4.005, 7.99, 9.98], [0.231, 10.064, 11.145], [-4.208, 9.978, 11.214], [-4.101, 6.01, 11.325], [-4.048, 13.96, 11.334], [0.106, 6.044, 11.356], [0.033, 1.984, 11.398], [-1.986, 9.667, 12.366], [-1.99, 6.637, 12.777], [-1.274, 2.154, 13.752], [1.93, 5.991, 13.45], [-6.58, 9.742, 13.765], [-3.356, 13.552, 13.842], [-4.734, 5.069, 13.849], [0.123, 10.62, 13.831], [-4.084, 9.31, 14.213], [-1.471, 8.624, 14.52], [-5.754, 7.417, 14.576], [-2.183, 4.465, 14.544], [0.436, 4.007, 14.601], [-5.026, 11.704, 14.537], [3.691, 7.869, 14.65], [1.154, 8.281, 14.582], [-2.4, 11.234, 14.625], [-0.425, 6.331, 15.05], [-3.257, 6.87, 15.07], [0.215, 1.918, 16.295], [-2.029, 13.305, 16.372], [-4.828, 13.804, 16.21], [1.392, 10.419, 16.37], [-2.839, 9.015, 16.774], [-3.431, 4.79, 16.919], [-5.365, 9.524, 17.625], [0.853, 6.192, 17.698], [-0.858, 4.272, 17.045], [-0.223, 8.471, 16.895], [-1.113, 10.934, 17.313], [-7.039, 7.584, 17.19], [-1.846, 6.646, 17.755], [1.726, 3.854, 17.052], [-3.716, 11.464, 17.053], [2.436, 8.155, 17.146], [-4.481, 7.142, 17.386], [-3.116, 6.941, 20.281], [-4.032, 9.29, 20.092], [-5.004, 11.587, 19.441], [-6.734, 9.758, 20.202], [0.439, 4.119, 19.439], [-0.51, 6.416, 20.301], [-1.516, 8.806, 19.272], [-2.41, 11.242, 19.639], [-3.442, 13.537, 18.862], [2.19, 5.929, 20.229], [1.127, 8.267, 19.463], [0.239, 10.631, 20.009], [-0.69, 13.046, 19.218], [-5.728, 7.374, 19.709], [3.701, 7.872, 19.561], [-1.198, 2.19, 18.93], [-2.135, 4.538, 19.444], [-3.443, 4.72, 21.813], [-4.498, 7.002, 22.8], [-5.348, 9.45, 22.649], [-6.988, 7.59, 22.03], [0.059, 1.913, 22.691], [-0.848, 4.237, 21.927], [-1.809, 6.575, 22.768], [-2.798, 8.921, 22.464], [-3.692, 11.301, 21.92], [1.734, 3.828, 21.95], [0.802, 6.099, 22.767], [-0.197, 8.51, 21.884], [-1.151, 10.875, 22.508], [-2.061, 13.236, 21.675], [-4.514, 13.639, 22.743], [2.444, 7.978, 22.002], [1.5, 10.348, 22.554]]}}, {"contact_face": "(0001)", "contact_strains_percent": [5.5, 1.5], "area_angstrom2": 96.1, "formula": "Be48Te54Zn88", "electron_barrier_eV": 1.39, "hole_barrier_eV": 1.02, "interface_energy_J_per_m2": 0.37, "rough_electron_barriers_at_the_semiconductors_upper_and_lower_faces_from_the_field_in_its_middle_eV": [1.45, 1.33], "k_mesh": [4, 2, 1], "largest_force_eV_per_angstrom": 0.083, "relaxation_settled": true, "thickest_mixed_layer_angstrom": 0.0, "contact_atoms": 88, "contact_atoms_over_3.6_angstrom_from_the_semiconductors": 75, "structure_from_the_learned_potential": {"lattice_angstrom": [[-8.005, 0.0, 0.0], [-4.002, -12.007, 0.0], [-2.764, 2.447, 39.085]], "species": ["Zn", "Zn", "Zn", "Zn", "Zn", "Zn", "Zn", "Zn", "Zn", "Zn", "Zn", "Zn", "Zn", "Zn", "Zn", "Zn", "Zn", "Zn", "Zn", "Zn", "Zn", "Zn", "Te", "Te", "Te", "Te", "Te", "Te", "Be", "Be", "Be", "Be", "Be", "Be", "Te", "Te", "Te", "Te", "Te", "Te", "Be", "Be", "Be", "Be", "Be", "Be", "Te", "Te", "Te", "Te", "Te", "Te", "Be", "Be", "Be", "Be", "Be", "Be", "Te", "Te", "Te", "Te", "Te", "Te", "Be", "Be", "Be", "Be", "Be", "Be", "Te", "Te", "Te", "Te", "Te", "Te", "Be", "Be", "Be", "Be", "Be", "Be", "Te", "Te", "Te", "Te", "Te", "Te", "Be", "Be", "Be", "Be", "Be", "Be", "Te", "Te", "Te", "Te", "Te", "Te", "Be", "Be", "Be", "Be", "Be", "Be", "Te", "Te", "Te", "Te", "Te", "Te", "Be", "Be", "Be", "Be", "Be", "Be", "Te", "Te", "Te", "Te", "Te", "Te", "Zn", "Zn", "Zn", "Zn", "Zn", "Zn", "Zn", "Zn", "Zn", "Zn", "Zn", "Zn", "Zn", "Zn", "Zn", "Zn", "Zn", "Zn", "Zn", "Zn", "Zn", "Zn", "Zn", "Zn", "Zn", "Zn", "Zn", "Zn", "Zn", "Zn", "Zn", "Zn", "Zn", "Zn", "Zn", "Zn", "Zn", "Zn", "Zn", "Zn", "Zn", "Zn", "Zn", "Zn", "Zn", "Zn", "Zn", "Zn", "Zn", "Zn", "Zn", "Zn", "Zn", "Zn", "Zn", "Zn", "Zn", "Zn", "Zn", "Zn", "Zn", "Zn", "Zn", "Zn", "Zn", "Zn"], "cartesian_positions_angstrom": [[-8.669, -4.979, -15.268], [-3.252, -4.957, -15.247], [-7.278, -2.461, -15.187], [-0.597, 0.01, -15.189], [-4.601, -2.475, -15.197], [-3.284, -9.639, -15.148], [-8.597, -9.639, -15.149], [-3.278, 0.017, -15.165], [-5.938, -9.586, -15.102], [-4.662, -7.23, -15.224], [-7.254, -7.239, -15.205], [-1.931, -2.643, -15.121], [-5.935, -0.072, -15.04], [-9.969, -7.286, -14.869], [-5.972, -4.89, -14.954], [-1.935, -0.823, -13.2], [-7.747, -3.997, -13.115], [-4.251, -4.0, -13.101], [-3.748, -8.063, -13.036], [-8.235, -8.058, -13.026], [-11.286, -11.98, -12.949], [-8.593, -11.989, -12.939], [-4.001, -6.007, -11.376], [-8.0, -5.997, -11.372], [-3.952, -10.017, -11.309], [-7.987, -2.033, -11.331], [-4.026, -2.043, -11.316], [-8.031, -10.006, -11.296], [-6.0, -6.029, -9.945], [-5.992, -10.015, -9.927], [-1.999, -5.975, -9.943], [-2.003, -2.023, -9.882], [-9.999, -9.968, -9.856], [-6.004, -1.997, -9.838], [-5.998, -12.013, -8.511], [-5.996, -8.014, -8.517], [-6.005, -4.029, -8.501], [-10.001, -7.965, -8.493], [-2.0, -4.011, -8.494], [-6.001, 0.013, -8.475], [-7.997, -12.008, -7.065], [-7.998, -7.997, -7.081], [-4.005, -12.007, -7.063], [-4.001, -7.995, -7.079], [-8.004, -4.009, -7.07], [-4.004, -4.007, -7.071], [-8.0, -6.007, -5.663], [-8.004, -2.007, -5.666], [-4.004, -6.004, -5.662], [-4.0, -2.006, -5.666], [-8.001, -10.001, -5.669], [-4.002, -10.0, -5.669], [-6.004, -10.006, -4.245], [-6.004, -6.004, -4.245], [-10.006, -10.006, -4.245], [-2.001, -6.004, -4.245], [-2.001, -2.001, -4.245], [-6.004, -2.001, -4.245], [-6.004, -8.005, -2.83], [-6.004, -4.002, -2.83], [-10.006, -8.005, -2.83], [-2.001, -4.002, -2.83], [-2.001, 0.0, -2.83], [-6.004, 0.0, -2.83], [-4.002, -12.007, -1.415], [-4.002, -8.005, -1.415], [-8.005, -12.007, -1.415], [-8.005, -8.005, -1.415], [-8.005, -4.002, -1.415], [-4.002, -4.002, -1.415], [-4.002, -10.006, 0.0], [-4.002, -6.004, 0.0], [-8.005, -10.006, 0.0], [-8.005, -6.004, 0.0], [-8.005, -2.001, 0.0], [-4.002, -2.001, 0.0], [-6.004, -2.001, 1.415], [-10.006, -10.006, 1.415], [-2.001, -2.001, 1.415], [-6.004, -10.006, 1.415], [-6.004, -6.004, 1.415], [-2.001, -6.004, 1.415], [-6.004, 0.0, 2.83], [-10.006, -8.005, 2.83], [-2.001, 0.0, 2.83], [-6.004, -8.005, 2.83], [-6.004, -4.002, 2.83], [-2.001, -4.002, 2.83], [-4.002, -4.002, 4.245], [-8.005, -12.007, 4.245], [-8.005, -4.002, 4.245], [-4.002, -12.007, 4.245], [-4.002, -8.005, 4.245], [-8.005, -8.005, 4.245], [-4.006, -2.007, 5.661], [-8.008, -10.003, 5.66], [-8.004, -2.007, 5.661], [-4.002, -10.003, 5.66], [-4.005, -6.004, 5.669], [-8.005, -6.005, 5.669], [-2.004, -2.008, 7.061], [-6.006, -10.002, 7.061], [-10.009, -10.007, 7.07], [-6.006, -2.006, 7.073], [-2.004, -6.003, 7.084], [-6.006, -6.006, 7.089], [-2.003, -0.003, 8.453], [-10.011, -12.011, 8.481], [-6.007, -8.018, 8.508], [-10.01, -8.011, 8.505], [-2.005, -3.996, 8.506], [-6.006, -4.003, 8.515], [-3.983, -0.005, 9.863], [-0.029, -0.005, 9.869], [-8.01, -8.015, 9.919], [-4.006, -8.015, 9.921], [-8.014, -4.0, 9.925], [-4.001, -4.0, 9.926], [-8.026, -10.043, 11.31], [-4.014, -1.973, 11.316], [-3.99, -10.042, 11.316], [-8.014, -6.013, 11.334], [-8.002, -1.976, 11.32], [-4.0, -6.011, 11.336], [-6.004, -1.374, 12.982], [-6.011, -10.18, 12.977], [-10.007, -10.639, 12.995], [-2.007, -1.78, 12.998], [-6.008, -5.844, 13.029], [-10.008, -6.178, 13.052], [-6.036, -11.98, 14.896], [-8.692, -12.013, 14.919], [-11.387, -12.022, 14.909], [-7.388, -4.823, 15.049], [-4.694, -4.826, 15.073], [-3.392, -7.201, 15.074], [-8.686, -7.202, 15.09], [-3.427, -2.447, 15.056], [-2.039, -4.721, 15.116], [-4.652, -9.554, 15.081], [-7.422, -9.55, 15.057], [-8.656, -2.448, 15.084], [-6.037, -7.278, 15.126], [-10.041, -9.455, 15.195], [-6.042, -2.56, 15.193], [-7.357, -11.267, 17.211], [-10.036, -11.29, 17.248], [-4.7, -1.645, 17.296], [-4.711, -11.271, 17.226], [-7.371, -1.648, 17.299], [-6.032, -4.082, 17.347], [-2.034, -1.625, 17.305], [-8.719, -4.047, 17.342], [-7.371, -6.461, 17.32], [-3.359, -4.051, 17.332], [-10.037, -6.474, 17.362], [-8.703, -8.882, 17.381], [-4.702, -6.461, 17.345], [-3.366, -8.879, 17.381], [-6.038, -8.871, 17.349], [-7.364, -9.666, 19.527], [-10.038, -9.68, 19.564], [-8.703, -12.03, 19.46], [-4.711, -9.661, 19.524], [-11.374, -12.03, 19.455], [-6.042, -2.428, 19.504], [-6.034, -12.03, 19.495], [-8.712, -2.413, 19.514], [-7.371, -4.843, 19.478], [-3.357, -2.416, 19.486], [-2.039, -4.848, 19.513], [-8.705, -7.259, 19.532], [-4.705, -4.832, 19.523], [-3.374, -7.245, 19.527], [-6.028, -7.247, 19.542], [-7.378, -11.287, 21.701], [-10.028, -11.29, 21.731], [-4.702, -1.648, 21.645], [-4.696, -11.269, 21.708], [-7.39, -1.668, 21.674], [-6.03, -4.083, 21.7], [-2.014, -1.673, 21.699], [-8.704, -4.059, 21.655], [-7.372, -6.456, 21.67], [-3.378, -4.082, 21.679], [-10.038, -6.462, 21.69], [-8.704, -8.861, 21.742], [-4.701, -6.416, 21.745], [-3.387, -8.853, 21.713], [-6.019, -8.856, 21.721]]}, "structure_relaxed_in_r2scan": {"lattice_angstrom": [[-8.005, 0.0, 0.0], [-4.002, -12.007, 0.0], [-2.769, 2.463, 39.016]], "species": ["Zn", "Zn", "Zn", "Zn", "Zn", "Zn", "Zn", "Zn", "Zn", "Zn", "Zn", "Zn", "Zn", "Zn", "Zn", "Zn", "Zn", "Zn", "Zn", "Zn", "Zn", "Zn", "Te", "Te", "Te", "Te", "Te", "Te", "Be", "Be", "Be", "Be", "Be", "Be", "Te", "Te", "Te", "Te", "Te", "Te", "Be", "Be", "Be", "Be", "Be", "Be", "Te", "Te", "Te", "Te", "Te", "Te", "Be", "Be", "Be", "Be", "Be", "Be", "Te", "Te", "Te", "Te", "Te", "Te", "Be", "Be", "Be", "Be", "Be", "Be", "Te", "Te", "Te", "Te", "Te", "Te", "Be", "Be", "Be", "Be", "Be", "Be", "Te", "Te", "Te", "Te", "Te", "Te", "Be", "Be", "Be", "Be", "Be", "Be", "Te", "Te", "Te", "Te", "Te", "Te", "Be", "Be", "Be", "Be", "Be", "Be", "Te", "Te", "Te", "Te", "Te", "Te", "Be", "Be", "Be", "Be", "Be", "Be", "Te", "Te", "Te", "Te", "Te", "Te", "Zn", "Zn", "Zn", "Zn", "Zn", "Zn", "Zn", "Zn", "Zn", "Zn", "Zn", "Zn", "Zn", "Zn", "Zn", "Zn", "Zn", "Zn", "Zn", "Zn", "Zn", "Zn", "Zn", "Zn", "Zn", "Zn", "Zn", "Zn", "Zn", "Zn", "Zn", "Zn", "Zn", "Zn", "Zn", "Zn", "Zn", "Zn", "Zn", "Zn", "Zn", "Zn", "Zn", "Zn", "Zn", "Zn", "Zn", "Zn", "Zn", "Zn", "Zn", "Zn", "Zn", "Zn", "Zn", "Zn", "Zn", "Zn", "Zn", "Zn", "Zn", "Zn", "Zn", "Zn", "Zn", "Zn"], "cartesian_positions_angstrom": [[-8.667, -4.932, -15.231], [-3.229, -4.92, -15.206], [-7.285, -2.5, -15.168], [-0.576, 0.013, -15.174], [-4.587, -2.492, -15.163], [-3.279, -9.638, -15.144], [-8.579, -9.628, -15.162], [-3.286, 0.039, -15.144], [-5.943, -9.6, -15.107], [-4.659, -7.214, -15.19], [-7.23, -7.225, -15.17], [-1.936, -2.601, -15.082], [-5.926, -0.065, -15.07], [-9.961, -7.259, -14.922], [-5.965, -4.877, -14.967], [-1.932, -0.665, -13.198], [-7.685, -4.012, -13.092], [-4.268, -4.014, -13.085], [-3.638, -8.059, -13.035], [-8.272, -8.058, -13.037], [-11.256, -11.987, -12.961], [-8.608, -12.021, -12.936], [-4.007, -6.021, -11.368], [-8.007, -6.01, -11.367], [-3.952, -10.024, -11.322], [-7.989, -2.038, -11.343], [-4.065, -2.063, -11.307], [-8.042, -10.017, -11.307], [-6.008, -6.044, -9.947], [-5.999, -10.015, -9.948], [-2.005, -5.98, -9.946], [-2.018, -2.032, -9.916], [-10.004, -9.98, -9.868], [-6.022, -2.023, -9.843], [-6.006, -12.017, -8.522], [-6.001, -8.023, -8.51], [-6.016, -4.042, -8.489], [-10.005, -7.976, -8.49], [-2.006, -4.01, -8.494], [-6.008, -0.001, -8.479], [-8.002, -12.012, -7.078], [-8.002, -8.004, -7.085], [-4.008, -12.013, -7.077], [-4.003, -8.002, -7.083], [-8.01, -4.016, -7.071], [-4.01, -4.013, -7.076], [-8.004, -6.011, -5.658], [-8.007, -2.007, -5.664], [-4.004, -6.008, -5.659], [-4.002, -2.007, -5.665], [-8.002, -10.007, -5.667], [-4.005, -10.007, -5.667], [-6.004, -10.006, -4.245], [-6.004, -6.004, -4.245], [-10.006, -10.006, -4.245], [-2.001, -6.004, -4.245], [-2.001, -2.001, -4.245], [-6.004, -2.001, -4.245], [-6.004, -8.005, -2.83], [-6.004, -4.002, -2.83], [-10.006, -8.005, -2.83], [-2.001, -4.002, -2.83], [-2.001, 0.0, -2.83], [-6.004, 0.0, -2.83], [-4.002, -12.007, -1.415], [-4.002, -8.005, -1.415], [-8.005, -12.007, -1.415], [-8.005, -8.005, -1.415], [-8.005, -4.002, -1.415], [-4.002, -4.002, -1.415], [-4.002, -10.006, 0.0], [-4.002, -6.004, 0.0], [-8.005, -10.006, 0.0], [-8.005, -6.004, 0.0], [-8.005, -2.001, 0.0], [-4.002, -2.001, 0.0], [-6.004, -2.001, 1.415], [-10.006, -10.006, 1.415], [-2.001, -2.001, 1.415], [-6.004, -10.006, 1.415], [-6.004, -6.004, 1.415], [-2.001, -6.004, 1.415], [-6.004, 0.0, 2.83], [-10.006, -8.005, 2.83], [-2.001, 0.0, 2.83], [-6.004, -8.005, 2.83], [-6.004, -4.002, 2.83], [-2.001, -4.002, 2.83], [-4.002, -4.002, 4.245], [-8.005, -12.007, 4.245], [-8.005, -4.002, 4.245], [-4.002, -12.007, 4.245], [-4.002, -8.005, 4.245], [-8.005, -8.005, 4.245], [-4.005, -2.006, 5.66], [-8.007, -10.003, 5.658], [-8.001, -2.006, 5.659], [-3.999, -10.003, 5.658], [-4.003, -6.005, 5.67], [-8.002, -6.005, 5.671], [-2.0, -2.007, 7.07], [-6.003, -10.005, 7.069], [-10.005, -10.009, 7.083], [-6.004, -2.007, 7.087], [-2.001, -6.006, 7.092], [-6.002, -6.009, 7.1], [-1.999, -0.001, 8.458], [-10.004, -12.011, 8.489], [-6.002, -8.023, 8.514], [-10.006, -8.009, 8.512], [-2.001, -3.998, 8.503], [-6.006, -4.006, 8.52], [-3.974, -0.009, 9.884], [-0.024, -0.005, 9.885], [-8.002, -8.02, 9.935], [-4.002, -8.023, 9.938], [-8.018, -3.998, 9.937], [-3.992, -3.998, 9.933], [-8.019, -10.047, 11.332], [-4.006, -1.978, 11.328], [-3.975, -10.048, 11.344], [-8.015, -6.013, 11.345], [-8.001, -1.974, 11.326], [-4.006, -6.009, 11.343], [-6.005, -1.326, 12.971], [-6.004, -10.243, 12.994], [-9.992, -10.714, 13.005], [-2.001, -1.753, 13.012], [-6.01, -5.804, 13.043], [-10.018, -6.214, 13.053], [-6.031, -11.966, 14.918], [-8.681, -12.035, 14.961], [-11.392, -12.018, 14.966], [-7.388, -4.834, 15.054], [-4.683, -4.835, 15.077], [-3.389, -7.186, 15.093], [-8.68, -7.189, 15.097], [-3.42, -2.467, 15.064], [-2.032, -4.718, 15.09], [-4.641, -9.545, 15.08], [-7.426, -9.548, 15.065], [-8.647, -2.463, 15.08], [-6.033, -7.274, 15.116], [-10.033, -9.452, 15.154], [-6.036, -2.565, 15.143], [-7.363, -11.254, 17.218], [-10.036, -11.285, 17.233], [-4.694, -1.623, 17.246], [-4.706, -11.264, 17.239], [-7.382, -1.63, 17.267], [-6.036, -4.09, 17.308], [-2.033, -1.656, 17.27], [-8.714, -4.058, 17.311], [-7.378, -6.466, 17.302], [-3.37, -4.061, 17.321], [-10.033, -6.476, 17.303], [-8.695, -8.872, 17.355], [-4.696, -6.462, 17.309], [-3.375, -8.872, 17.347], [-6.028, -8.901, 17.331], [-7.359, -9.665, 19.522], [-10.032, -9.66, 19.529], [-8.705, -12.029, 19.468], [-4.704, -9.661, 19.52], [-11.368, -12.033, 19.476], [-6.049, -2.407, 19.457], [-6.039, -12.033, 19.49], [-8.714, -2.409, 19.493], [-7.37, -4.835, 19.473], [-3.363, -2.41, 19.48], [-2.038, -4.832, 19.473], [-8.702, -7.246, 19.51], [-4.707, -4.817, 19.502], [-3.367, -7.24, 19.512], [-6.029, -7.238, 19.512], [-7.379, -11.286, 21.709], [-10.029, -11.269, 21.73], [-4.721, -1.648, 21.63], [-4.702, -11.276, 21.721], [-7.388, -1.669, 21.67], [-6.034, -4.07, 21.697], [-2.022, -1.673, 21.677], [-8.718, -4.05, 21.634], [-7.371, -6.426, 21.662], [-3.376, -4.08, 21.681], [-10.04, -6.426, 21.653], [-8.708, -8.857, 21.728], [-4.708, -6.404, 21.726], [-3.376, -8.871, 21.697], [-6.008, -8.862, 21.696]]}}, {"contact_face": "(0001)", "contact_strains_percent": [5.0, -4.4], "area_angstrom2": 96.1, "formula": "Be48Te55Zn86", "electron_barrier_eV": 1.56, "hole_barrier_eV": 0.85, "interface_energy_J_per_m2": 0.29, "rough_electron_barriers_at_the_semiconductors_upper_and_lower_faces_from_the_field_in_its_middle_eV": [1.41, 1.71], "k_mesh": [4, 4, 1], "largest_force_eV_per_angstrom": 0.039, "relaxation_settled": true, "thickest_mixed_layer_angstrom": 1.2, "contact_atoms": 86, "contact_atoms_over_3.6_angstrom_from_the_semiconductors": 68, "structure_from_the_learned_potential": {"lattice_angstrom": [[4.002, 8.005, 0.0], [-8.005, 8.005, 0.0], [-3.88, -2.073, 39.233]], "species": ["Zn", "Zn", "Zn", "Zn", "Zn", "Zn", "Zn", "Zn", "Zn", "Zn", "Zn", "Zn", "Zn", "Zn", "Zn", "Zn", "Zn", "Zn", "Zn", "Zn", "Zn", "Zn", "Zn", "Zn", "Zn", "Zn", "Te", "Zn", "Zn", "Zn", "Zn", "Zn", "Zn", "Te", "Te", "Te", "Te", "Te", "Te", "Be", "Be", "Be", "Be", "Be", "Be", "Te", "Te", "Te", "Te", "Te", "Te", "Be", "Be", "Be", "Be", "Be", "Be", "Te", "Te", "Te", "Te", "Te", "Te", "Be", "Be", "Be", "Be", "Be", "Be", "Te", "Te", "Te", "Te", "Te", "Te", "Be", "Be", "Be", "Be", "Be", "Be", "Te", "Te", "Te", "Te", "Te", "Te", "Be", "Be", "Be", "Be", "Be", "Be", "Te", "Te", "Te", "Te", "Te", "Te", "Be", "Be", "Be", "Be", "Be", "Be", "Te", "Te", "Te", "Te", "Te", "Te", "Be", "Be", "Be", "Be", "Be", "Be", "Te", "Te", "Te", "Te", "Te", "Te", "Be", "Be", "Be", "Be", "Be", "Be", "Te", "Te", "Te", "Te", "Te", "Te", "Zn", "Zn", "Zn", "Zn", "Zn", "Zn", "Zn", "Zn", "Zn", "Zn", "Zn", "Zn", "Zn", "Zn", "Zn", "Zn", "Zn", "Zn", "Zn", "Zn", "Zn", "Zn", "Zn", "Zn", "Zn", "Zn", "Zn", "Zn", "Zn", "Zn", "Zn", "Zn", "Zn", "Zn", "Zn", "Zn", "Zn", "Zn", "Zn", "Zn", "Zn", "Zn", "Zn", "Zn", "Zn", "Zn", "Zn", "Zn", "Zn", "Zn", "Zn", "Zn", "Zn", "Zn"], "cartesian_positions_angstrom": [[1.33, 7.686, -17.376], [-3.493, 7.224, -17.228], [-6.074, 8.278, -17.15], [-1.243, 8.591, -17.167], [0.878, 10.196, -17.134], [-3.321, 4.713, -17.095], [-6.347, 10.752, -16.81], [-0.784, 3.983, -16.932], [-4.044, 12.23, -17.138], [-1.593, 11.201, -17.026], [-3.857, 9.717, -16.956], [-1.819, 13.73, -16.942], [-4.259, 14.757, -16.979], [-0.548, 1.353, -16.788], [1.572, 5.282, -16.544], [0.009, 6.949, -15.382], [-1.799, 5.246, -14.925], [-1.924, 2.642, -14.849], [-4.201, 6.124, -14.843], [-0.458, 9.936, -14.856], [-5.556, 9.224, -14.748], [2.377, 7.875, -14.862], [-2.259, 7.811, -14.88], [-6.75, 6.952, -14.816], [-1.93, 12.387, -14.599], [-2.995, 10.171, -14.462], [1.818, 3.865, -14.185], [-3.543, 4.016, -13.252], [-4.062, 8.049, -13.022], [0.378, 7.998, -13.1], [-7.966, 8.087, -12.995], [-0.568, 3.976, -12.985], [-3.82, 12.081, -12.969], [0.046, 10.029, -11.396], [-3.989, 5.982, -11.361], [-0.037, 6.019, -11.355], [-3.991, 14.044, -11.283], [-0.039, 2.018, -11.274], [-3.99, 10.022, -11.258], [-1.951, 9.998, -9.93], [1.968, 5.977, -9.93], [-2.009, 6.06, -9.924], [-5.978, 5.999, -9.919], [-6.017, 10.021, -9.891], [1.971, 9.981, -9.89], [-1.98, 12.003, -8.507], [-2.004, 4.018, -8.511], [-6.0, 8.001, -8.501], [-1.991, 8.023, -8.485], [1.994, 4.004, -8.487], [1.978, 7.983, -8.492], [-3.991, 12.008, -7.085], [0.01, 12.015, -7.076], [3.995, 7.996, -7.085], [-0.013, 4.001, -7.074], [-4.002, 8.018, -7.077], [-0.003, 8.0, -7.059], [-0.002, 1.993, -5.667], [-0.001, 5.997, -5.655], [0.004, 10.01, -5.66], [-3.999, 6.011, -5.664], [-4.0, 10.013, -5.661], [-3.998, 14.004, -5.663], [-2.001, 14.008, -4.245], [-6.004, 10.006, -4.245], [2.001, 6.004, -4.245], [-2.001, 2.001, -4.245], [-2.001, 6.004, -4.245], [-2.001, 10.006, -4.245], [-6.004, 8.005, -2.83], [-6.004, 12.007, -2.83], [2.001, 8.005, -2.83], [-2.001, 4.002, -2.83], [-2.001, 8.005, -2.83], [-2.001, 12.007, -2.83], [-4.002, 4.002, -1.415], [-4.002, 8.005, -1.415], [-4.002, 12.007, -1.415], [0.0, 0.0, -1.415], [0.0, 4.002, -1.415], [0.0, 8.005, -1.415], [-4.002, 6.004, 0.0], [-4.002, 10.006, 0.0], [-4.002, 14.008, 0.0], [0.0, 2.001, 0.0], [0.0, 6.004, 0.0], [0.0, 10.006, 0.0], [-2.001, 2.001, 1.415], [-2.001, 6.004, 1.415], [-2.001, 10.006, 1.415], [-6.004, 6.004, 1.415], [-6.004, 10.006, 1.415], [2.001, 6.004, 1.415], [-2.001, 4.002, 2.83], [-2.001, 8.005, 2.83], [-2.001, 12.007, 2.83], [-6.004, 8.005, 2.83], [-6.004, 12.007, 2.83], [2.001, 8.005, 2.83], [0.0, 0.0, 4.245], [0.0, 4.002, 4.245], [0.0, 8.005, 4.245], [-4.002, 4.002, 4.245], [-4.002, 8.005, 4.245], [-4.002, 12.007, 4.245], [-0.006, 2.0, 5.664], [-0.005, 6.0, 5.659], [0.001, 10.009, 5.66], [-4.0, 6.002, 5.667], [-4.001, 10.006, 5.666], [-4.005, 14.006, 5.665], [-6.009, 10.008, 7.068], [-1.995, 10.004, 7.072], [1.991, 6.005, 7.067], [-2.003, 14.003, 7.072], [-2.008, 2.009, 7.077], [-1.998, 5.999, 7.08], [1.969, 8.005, 8.484], [-6.008, 8.004, 8.482], [-1.98, 8.003, 8.493], [1.987, 4.005, 8.496], [-1.993, 11.998, 8.505], [-2.0, 4.002, 8.518], [-3.984, 7.997, 9.866], [3.967, 8.016, 9.857], [-4.012, 11.996, 9.884], [0.0, 11.993, 9.933], [0.004, 4.019, 9.937], [-0.001, 7.999, 9.948], [-4.012, 14.017, 11.251], [-4.026, 9.984, 11.283], [-3.975, 6.018, 11.304], [-0.025, 1.982, 11.304], [0.002, 10.003, 11.379], [0.0, 6.003, 11.394], [-6.026, 6.398, 12.893], [-6.016, 9.511, 12.936], [-2.08, 9.863, 12.995], [2.085, 6.11, 13.017], [-2.033, 6.04, 13.096], [-1.978, 2.049, 13.078], [-1.206, 8.345, 14.898], [-3.245, 4.367, 14.906], [-5.938, 7.906, 14.866], [-0.693, 3.426, 14.973], [1.28, 7.435, 15.066], [-3.998, 11.893, 15.081], [-4.187, 14.402, 15.046], [-0.473, 0.898, 15.011], [-3.726, 9.384, 15.114], [-1.724, 13.37, 15.213], [1.526, 4.869, 15.19], [-3.504, 6.888, 15.165], [-1.504, 10.9, 15.228], [-6.239, 10.406, 15.307], [-0.906, 5.891, 15.346], [0.917, 9.895, 15.344], [-0.691, 9.708, 17.542], [-2.677, 5.708, 17.452], [-0.943, 12.208, 17.53], [-2.902, 8.209, 17.473], [-5.202, 6.721, 17.476], [-3.449, 13.225, 17.492], [-3.188, 10.705, 17.51], [-5.443, 9.192, 17.564], [-7.672, 7.721, 17.398], [-5.686, 11.719, 17.555], [0.054, 2.216, 17.432], [1.832, 8.71, 17.476], [2.078, 6.224, 17.484], [-0.181, 4.713, 17.593], [-2.395, 3.215, 17.487], [-0.425, 7.236, 17.609], [0.999, 9.972, 20.301], [-0.931, 5.924, 19.893], [-3.324, 4.349, 19.663], [-1.264, 8.416, 19.916], [-3.549, 6.843, 19.774], [-1.802, 13.372, 19.794], [-1.502, 10.906, 19.919], [-3.795, 9.354, 19.814], [-6.093, 7.88, 19.917], [-4.011, 11.872, 19.8], [-6.297, 10.39, 19.859], [-0.587, 0.918, 19.735], [-4.321, 14.425, 19.824], [1.497, 4.892, 19.872], [-0.826, 3.42, 19.854], [1.22, 7.466, 19.801]]}, "structure_relaxed_in_r2scan": {"lattice_angstrom": [[4.002, 8.005, 0.0], [-8.005, 8.005, 0.0], [-3.878, -2.011, 39.166]], "species": ["Zn", "Zn", "Zn", "Zn", "Zn", "Zn", "Zn", "Zn", "Zn", "Zn", "Zn", "Zn", "Zn", "Zn", "Zn", "Zn", "Zn", "Zn", "Zn", "Zn", "Zn", "Zn", "Zn", "Zn", "Zn", "Zn", "Te", "Zn", "Zn", "Zn", "Zn", "Zn", "Zn", "Te", "Te", "Te", "Te", "Te", "Te", "Be", "Be", "Be", "Be", "Be", "Be", "Te", "Te", "Te", "Te", "Te", "Te", "Be", "Be", "Be", "Be", "Be", "Be", "Te", "Te", "Te", "Te", "Te", "Te", "Be", "Be", "Be", "Be", "Be", "Be", "Te", "Te", "Te", "Te", "Te", "Te", "Be", "Be", "Be", "Be", "Be", "Be", "Te", "Te", "Te", "Te", "Te", "Te", "Be", "Be", "Be", "Be", "Be", "Be", "Te", "Te", "Te", "Te", "Te", "Te", "Be", "Be", "Be", "Be", "Be", "Be", "Te", "Te", "Te", "Te", "Te", "Te", "Be", "Be", "Be", "Be", "Be", "Be", "Te", "Te", "Te", "Te", "Te", "Te", "Be", "Be", "Be", "Be", "Be", "Be", "Te", "Te", "Te", "Te", "Te", "Te", "Zn", "Zn", "Zn", "Zn", "Zn", "Zn", "Zn", "Zn", "Zn", "Zn", "Zn", "Zn", "Zn", "Zn", "Zn", "Zn", "Zn", "Zn", "Zn", "Zn", "Zn", "Zn", "Zn", "Zn", "Zn", "Zn", "Zn", "Zn", "Zn", "Zn", "Zn", "Zn", "Zn", "Zn", "Zn", "Zn", "Zn", "Zn", "Zn", "Zn", "Zn", "Zn", "Zn", "Zn", "Zn", "Zn", "Zn", "Zn", "Zn", "Zn", "Zn", "Zn", "Zn", "Zn"], "cartesian_positions_angstrom": [[1.377, 7.632, -17.334], [-3.498, 7.192, -17.147], [-6.044, 8.229, -17.113], [-1.298, 8.573, -17.108], [0.873, 10.135, -17.082], [-3.258, 4.667, -17.105], [-6.342, 10.761, -17.003], [-0.716, 3.954, -16.981], [-4.026, 12.231, -17.073], [-1.592, 11.177, -17.032], [-3.866, 9.697, -16.932], [-1.8, 13.688, -16.904], [-4.228, 14.747, -16.898], [-0.527, 1.324, -16.847], [1.615, 5.245, -16.466], [0.024, 6.955, -15.373], [-1.736, 5.231, -14.958], [-1.927, 2.693, -14.84], [-4.112, 6.018, -14.834], [-0.478, 9.939, -14.822], [-5.701, 9.369, -14.74], [2.315, 8.055, -14.828], [-2.218, 7.78, -14.747], [-6.493, 6.969, -14.719], [-1.927, 12.359, -14.562], [-3.042, 10.143, -14.473], [1.804, 3.904, -14.099], [-3.599, 4.014, -13.209], [-4.161, 8.037, -13.1], [0.318, 8.014, -13.086], [-7.939, 8.102, -13.048], [-0.59, 3.977, -12.943], [-3.821, 12.057, -12.924], [0.035, 10.037, -11.371], [-3.999, 6.005, -11.344], [-0.054, 6.038, -11.341], [-3.982, 14.07, -11.301], [-0.06, 2.002, -11.269], [-4.003, 9.985, -11.264], [-1.973, 9.994, -9.921], [1.972, 5.985, -9.938], [-2.022, 6.07, -9.909], [-5.985, 6.009, -9.912], [-6.027, 10.023, -9.897], [1.967, 9.978, -9.876], [-1.994, 12.006, -8.504], [-2.008, 4.021, -8.508], [-6.006, 8.01, -8.489], [-1.997, 8.026, -8.468], [1.994, 4.01, -8.492], [1.976, 7.979, -8.483], [-3.999, 12.009, -7.086], [0.003, 12.013, -7.082], [3.994, 8.0, -7.081], [-0.013, 4.008, -7.082], [-4.008, 8.019, -7.072], [-0.004, 8.0, -7.057], [-0.003, 2.002, -5.666], [-0.003, 5.999, -5.651], [0.002, 10.012, -5.657], [-4.004, 6.008, -5.661], [-4.004, 10.015, -5.657], [-4.002, 14.006, -5.662], [-2.001, 14.008, -4.245], [-6.004, 10.006, -4.245], [2.001, 6.004, -4.245], [-2.001, 2.001, -4.245], [-2.001, 6.004, -4.245], [-2.001, 10.006, -4.245], [-6.004, 8.005, -2.83], [-6.004, 12.007, -2.83], [2.001, 8.005, -2.83], [-2.001, 4.002, -2.83], [-2.001, 8.005, -2.83], [-2.001, 12.007, -2.83], [-4.002, 4.002, -1.415], [-4.002, 8.005, -1.415], [-4.002, 12.007, -1.415], [0.0, 0.0, -1.415], [0.0, 4.002, -1.415], [0.0, 8.005, -1.415], [-4.002, 6.004, 0.0], [-4.002, 10.006, 0.0], [-4.002, 14.008, 0.0], [0.0, 2.001, 0.0], [0.0, 6.004, 0.0], [0.0, 10.006, 0.0], [-2.001, 2.001, 1.415], [-2.001, 6.004, 1.415], [-2.001, 10.006, 1.415], [-6.004, 6.004, 1.415], [-6.004, 10.006, 1.415], [2.001, 6.004, 1.415], [-2.001, 4.002, 2.83], [-2.001, 8.005, 2.83], [-2.001, 12.007, 2.83], [-6.004, 8.005, 2.83], [-6.004, 12.007, 2.83], [2.001, 8.005, 2.83], [0.0, 0.0, 4.245], [0.0, 4.002, 4.245], [0.0, 8.005, 4.245], [-4.002, 4.002, 4.245], [-4.002, 8.005, 4.245], [-4.002, 12.007, 4.245], [0.002, 1.999, 5.664], [0.001, 5.998, 5.66], [0.004, 10.01, 5.659], [-3.998, 6.003, 5.669], [-3.999, 10.005, 5.667], [-4.0, 14.006, 5.668], [-6.003, 9.997, 7.078], [-1.991, 10.004, 7.072], [1.997, 5.997, 7.074], [-1.997, 14.005, 7.082], [-2.001, 2.002, 7.074], [-1.992, 5.996, 7.081], [1.981, 8.001, 8.482], [-6.0, 7.999, 8.5], [-1.966, 8.006, 8.485], [1.999, 3.996, 8.5], [-1.989, 11.997, 8.504], [-1.99, 3.993, 8.508], [-3.952, 7.993, 9.872], [3.962, 8.004, 9.878], [-4.001, 11.99, 9.896], [0.011, 11.978, 9.924], [0.012, 4.012, 9.933], [0.012, 8.006, 9.947], [-4.008, 14.002, 11.282], [-4.002, 9.979, 11.297], [-3.958, 5.998, 11.287], [-0.01, 1.985, 11.313], [0.024, 10.004, 11.393], [0.002, 6.003, 11.376], [-5.987, 6.663, 12.795], [-6.003, 9.263, 12.843], [-2.059, 9.865, 13.012], [2.068, 6.123, 13.025], [-2.038, 5.992, 13.079], [-1.936, 2.062, 13.107], [-1.216, 8.365, 14.967], [-3.218, 4.391, 14.973], [-5.939, 7.914, 14.915], [-0.678, 3.428, 14.991], [1.288, 7.457, 15.052], [-3.977, 11.92, 15.097], [-4.21, 14.432, 15.154], [-0.464, 0.905, 15.124], [-3.726, 9.404, 15.134], [-1.736, 13.393, 15.127], [1.517, 4.89, 15.21], [-3.514, 6.9, 15.182], [-1.489, 10.935, 15.216], [-6.21, 10.428, 15.207], [-0.937, 5.899, 15.302], [0.917, 9.908, 15.321], [-0.703, 9.721, 17.503], [-2.692, 5.716, 17.429], [-0.984, 12.225, 17.562], [-2.938, 8.214, 17.507], [-5.223, 6.719, 17.445], [-3.432, 13.233, 17.497], [-3.206, 10.707, 17.47], [-5.444, 9.207, 17.523], [-7.67, 7.737, 17.538], [-5.67, 11.722, 17.565], [0.093, 2.225, 17.452], [1.832, 8.723, 17.495], [2.1, 6.238, 17.473], [-0.166, 4.714, 17.515], [-2.377, 3.235, 17.478], [-0.41, 7.239, 17.552], [0.95, 9.935, 19.95], [-0.992, 5.893, 19.775], [-3.313, 4.362, 19.677], [-1.324, 8.396, 19.847], [-3.589, 6.841, 19.753], [-1.808, 13.362, 19.798], [-1.529, 10.898, 19.853], [-3.82, 9.365, 19.815], [-6.079, 7.876, 19.838], [-4.025, 11.876, 19.768], [-6.316, 10.394, 19.848], [-0.598, 0.913, 19.822], [-4.332, 14.411, 19.827], [1.465, 4.885, 19.827], [-0.819, 3.409, 19.768], [1.189, 7.416, 19.76]]}}], "notes_on_the_results": {"notes": ["in cells 1, 2, 3 and 4 the two interfaces together are rich in the semiconductor's anions, as the search could choose among a face's endings and add atoms; a real contact with fewer to draw on could have another barrier", "the search could add or remove atoms at the chemical potentials given, as if from a reservoir, and the interface energy includes what that gained; had the two crystals been their only source, with pure elements left over, the same cells would give 0.56 J/m², or less if those elements reacted in turn", "in cells 1 and 2 the thin contact has sheared, changed its structure or lost its order, as most atoms in its middle have left its crystal's sites, and the interface energy includes what that gained", "the learned potential has this contact's own cell up to 12% from r²SCAN's, so its choice of cells is less sure"]}, "run_times": ["structure search with the learned potential PET-MAD, 5 runs (126 to 207 atoms): 509 to 1,238 s each on 16 vCPUs (AMD EPYC, Intel Xeon).", "r²SCAN relaxation in our DFT code, 3 runs (126 to 190 atoms): 192 to 340 s each on 16 vCPUs (AMD EPYC, Intel Xeon).", "r²SCAN single point in our DFT code (126 atoms): 333 s on 16 vCPUs (AMD EPYC).", "r²SCAN relaxation in our DFT code (207 atoms): 342 s on 60 vCPUs (AMD EPYC).", "r²SCAN single point in our DFT code, 3 runs (189 to 207 atoms): 200 to 322 s each on 60 vCPUs (AMD EPYC, Intel Xeon).", "r²SCAN relaxation of the bulk contact, strained and unstrained, in our DFT code, 4 runs (2 atoms): 566 to 1,332 s each on 4 vCPUs (Intel Xeon)."]}